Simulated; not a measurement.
{"formula": "Li2Cr3WO8", "space_group": "Cc", "property": "band gap", "method": {"name": "HSE06, without phonons or spin–orbit coupling", "program": "dft", "known_error": "In our tests on 44 magnetic insulators of 3d metals, HSE06 missed the measured gap, mostly an edge of absorption, by 0.7 eV on average, and was usually too wide."}, "notes": ["The least direct gap is taken within one spin.", "Spin–orbit coupling, which is left out, may change this gap.", "An atomic sphere holds only a third to three quarters of a 4d or 5d ion's spin.", "Coordinates of k are in the reciprocal axes of the conventional cell.", "The remaining notes are on the crystal's structure and ground state.", "The gap in r²SCAN+U may be too narrow, but a U on Mo or W can also open a gap in a crystal that is really a metal.", "The magnetic orders were compared without spin–orbit coupling, which is strong on W, and can change which is lowest.", "r²SCAN+U can choose the wrong magnetic order, or give one to a crystal that really has none.", "With a U, an order of the d orbitals can distort a crystal far more than it really does."], "caution": "Some of these results are doubtful; see the notes after them.", "values": {"band_gap_eV": 1.43, "gap_type": "indirect", "valence_top_at": "zone-boundary point k = (0, 1, 0)", "conduction_bottom_at": "Γ", "least_direct_gap_eV": 1.54, "least_direct_gap_at": "zone-boundary point k = (0, 1, 0)", "band_gap_with_spin_orbit_eV": null, "sizes_of_the_largest_moments_within_atomic_spheres_μB": {"Cr": 2.44, "W": 0.43}}, "structure": {"cell": {"a": 5.82, "b": 10.148, "c": 9.522, "beta": 90.56}, "sites": [["Li", "4a", 0, 0.0016, 0], ["Li", "4a", 0.0001, 0.3335, 0.4107], ["Cr", "4a", 0.0042, 0.1702, 0.7216], ["Cr", "4a", 0.2466, 0.4146, 0.7221], ["Cr", "4a", 0.2558, 0.0835, 0.2205], ["W", "4a", 0.0007, 0.3342, 0.9954], ["O", "4a", 0.0009, 0.4822, 0.8497], ["O", "4a", 0.0016, 0.0013, 0.8162], ["O", "4a", 0.2237, 0.2611, 0.8478], ["O", "4a", 0.2435, 0.413, 0.101], ["O", "4a", 0.2458, 0.084, 0.6029], ["O", "4a", 0.2832, 0.2382, 0.3531], ["O", "4a", 0.4978, 0.3344, 0.6032], ["O", "4a", 0.4998, 0.1669, 0.1137]], "relaxed_in": "r²SCAN+U (U = 1 eV on Cr and 3 eV on W)", "starting_structure": "a calculated one from the Materials Project"}, "ground_state": {"method": "r²SCAN+U", "program": "dft", "energy_above_hull_meV_per_atom": 19, "band_gap_eV": 1.44, "band_gap_with_spin_orbit_eV": 1.42, "magnetic_order": "ferrimagnetic", "kind_of_order_is_decided_in_this_method": false}, "notes_on_the_results": {"notes": ["Both edges belong to the majority spin.", "HSE06 can hold up moments and open a false gap in a compound of a 4d or 5d metal that is really a metal, as many ruthenates and molybdates are.", "HSE06 with spin–orbit coupling isn't set up here for magnets. The change that the coupling makes in r²SCAN+U would leave a gap of 1.42 eV, but what it does to this partly filled shell there needn't hold in HSE06.", "The remaining notes are on the crystal's structure and ground state.", "The crystal's relaxation began in space group P6_3mc with 28 atoms in the primitive cell, and didn't keep that symmetry.", "The lowest calculated mixture of competing phases rests on the fitted energy of W, with which that metal's compounds are usually off by 0.1 eV for each of its atoms, and seldom by over 0.3. Alloys and other metal-rich compounds of W are left out in r²SCAN+U, and one of them might lower the mixture.", "The magnetic order is undecided, since the lowest states are too close to rank with confidence.", "The gap depends on the order: in r²SCAN+U and on the same k-points, another state, with opposed spins and no net moment, has a gap that is 0.30 eV wider."]}, "run_times": {"this_property": ["HSE06 single point, 2 runs (28 atoms, 24 k-points, spin-polarised): 47 s to 4.1 min each on 16 vCPUs.", "PBEsol+U single point, 2 runs (28 atoms, 12 k-points, spin-polarised): 7 to 10 s each on 4 vCPUs (AMD EPYC).", "PBEsol+U search for the lowest filling of the orbitals (28 atoms, 12 k-points, spin-polarised, light settings): 53 s on 4 vCPUs (AMD EPYC).", "Together these used 83 vCPU-minutes."]}}